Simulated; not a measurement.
{"formula": "Ta6Mo5Ir", "space_group": "Immm", "property": "plasma frequency and Fermi velocity", "method": {"name": "r²SCAN", "program": "The DFT code and BoltzTraP2 26.3.1", "known_error": "In our tests on 28 metals, its plasma frequencies missed the measured ones by 13% in the median and were mostly too high, most of all in the magnets Fe and FeSn, at 1.7 and 2.6 times the measured."}, "notes": ["BoltzTraP2 interpolated the bands from 3306 irreducible k-points. The sums over the Fermi surface are at 300 K, without spin–orbit coupling. The plasma frequency is Drude's, unscreened. All electrons are taken to have one mean free path λ, which isn't calculated. Correlations that make electrons heavier are left out."], "values": {"plasma_frequency_eV": 5.45, "rms_fermi_velocity_1e5_m_per_s": 6.18, "resistivity_times_mean_free_path_1e-16_ohm_m2": 10.8, "lowest_plasma_frequency_eV": 5.22, "highest_plasma_frequency_eV": 5.72, "resistivity_times_mean_free_path_along_best_axis_1e-16_ohm_m2": 10.1, "resistivity_times_mean_free_path_along_worst_axis_1e-16_ohm_m2": 11.7}, "structure": {"cell": {"a": 4.539, "b": 6.407, "c": 13.626}, "sites": [["Ta", "4g", 0, 0.2472, 0], ["Ta", "8l", 0, 0.2515, 0.3326], ["Mo", "2b", 0, 0.5, 0.5], ["Mo", "4i", 0, 0, 0.1668], ["Mo", "4j", 0.5, 0, 0.3357], ["Ir", "2c", 0.5, 0.5, 0]], "relaxed_in": "r²SCAN", "starting_structure": "a calculated one from the Alexandria database"}, "ground_state": {"method": "r²SCAN", "program": "dft", "energy_above_hull_meV_per_atom": 0, "magnetic_order": "none"}, "notes_on_the_results": {"notes": ["The plasma frequency is 5.72 eV along b, 5.42 along a and 5.22 along c, with a root mean square of 5.45. On their own k-mesh, these sums have 0.49 states per eV and atom at the Fermi level.", "The resistivity times λ is 10.1 × 10⁻¹⁶ Ω m² along b, 10.7 along a and 11.7 along c, with a harmonic mean of 10.8."]}, "run_times": {"this_property": ["r²SCAN single point with band energies, 12 runs (12 atoms, 240 k-points): from 10 s (bands at 77 k-points) to 40 s (bands at 320 k-points) on 16 vCPUs, summing to 5.2 min.", "BoltzTraP2, band interpolation and Boltzmann transport, 4 runs (12 atoms): from 5 s (8 bands, 77 irreducible k-points) to 14 s (9 bands, 1,178 irreducible k-points) on 4 vCPUs (Intel Xeon), summing to 37 s.", "BoltzTraP2, band interpolation and Boltzmann transport (12 atoms, 9 bands, 3,306 irreducible k-points): 35 s on 32 vCPUs (AMD EPYC).", "Together these used 1.7 vCPU-hours."]}}